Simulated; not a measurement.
{"property": "XPS core-level shifts at a defect", "host": "silicon", "formula": "Si", "space_group": "Fd-3m", "defect": "Ga on a site of Si next to Ge on a site of Si", "symbol": "Ga_Si–Ge_Si(-1)", "charge": -1, "series": ["Core-level shifts of Ga in silicon", "Core-level shifts of Ge in silicon", "Core-level shifts of the host's atoms around a guest on a site of Si next to Ge on a site of Si in silicon"], "method": "Every value is calculated by DFT, and not measured, in the plane-wave PAW program VASP 6.6.1. The cell has 216 sites, on a lattice from r²SCAN in our DFT code, with one mean-value k-point, a cutoff of 410 eV, a finer grid for the density than usual and the PAW files Ga_d_GW, Ge_d_GW and Si_GW. The start is the lowest state of this charge in an earlier search of many sites, shapes and spins, in r²SCAN and HSE06. Its relaxation is in the meta-GGA r²SCAN, as a closed shell. That state's bonds, charges and core levels are used to choose at most three atoms, within 5.5 Å of the defect. On that structure, r²SCAN, the screened hybrid HSE06 and the GGA PBEsol give each one's binding energy as the difference of two total energies (ΔSCF), without and with a whole core hole. Its electron leaves the cell, the valence electrons relax, and the atoms and the other core electrons are held. The hole has no spin, and there is no spin–orbit coupling. Such an energy holds a constant of the PAW file, so only its shift is given, from a reference in the same supercell. Our own code aligns each cell with the perfect one by its far atoms' core levels, and takes out the potential of a charged defect's images, as Kumagai and Oba's point charges (Phys. Rev. B 89, 195205) in the crystal's calculated static permittivity. The warm-ups start from neutral atoms' density, which in a charged cell draws a harmless warning from VASP's mixer (BRMIX).", "definitions": "A positive shift is to a higher binding energy. It's that between two peaks of one sample, with one Fermi level, in the limit of few defects. A defect that moves the Fermi level also moves all the peaks together, which isn't counted. A charged defect's own potential is counted, with no screening by free carriers or by a nearby defect of the other sign. The initial-state part is from the Kohn–Sham core level in the ground state, and the screening part is the rest, which is negative where the electrons screen the hole better than at the reference. The final state is the one that an SCF with a closed shell reached, and there are no satellites, widths or intensities. Few atoms lie beside a dilute defect, so a shift doesn't show that its peak could be seen. A small v is a vacancy.", "lab_check": "This method missed its lab check, whose mark was a mean miss of 25%. On 36 shifts of a host's atom with one or two known bonds changed, r²SCAN's mean miss was 0.63 eV, or 56% of the measured shifts' mean size (59% in HSE06 and 52% in PBEsol). Of the 34 that were measured at 0.3 eV or more, it gave 33 the right sign and 1 almost no shift, but it gave the smaller shift of Si–H in silicon the wrong sign. All are lines of O, C, Si, Ge or As, so no metal's line was checked, and none was measured at a lone defect in a bulk crystal. They are of the same bond at a surface, at an interface or in a film, where its strain, screening and charge differ. Our shift was too large in 13 of the 14 where our defect was charged (mostly O–H), and too small in 15 of the 22 where it was neutral. On 6 shifts between two forms of a guest, mostly in heavily doped or implanted samples, r²SCAN's mean miss was 2.55 eV (89%), with every sign right. Most of that miss is from two shifts in SiO₂ between forms of opposite charge, which it made about 2.5 times too large.", "known_error": "In our tests in r²SCAN, a cell about twice as large moved 35 shifts at 16 charged defects by a mean 0.02 eV (1.5% of their mean size) and at most 0.08, and 12 shifts at 6 neutral ones by a mean 0.04 eV (6%) and at most 0.15, at a deep defect in silicon. A cutoff of 600 eV with harder PAW files for the light elements moved 20 shifts by a mean 0.01 eV (0.7%). Like atoms' core levels in the perfect cells differ by up to 0.04 eV, and mostly by under 0.01, so a shift of under 0.1 eV means little. Searching 61 defects again, with three times the random moves, found a lower state at 7 of their 183 stable charges (4%).", "notes": ["With one k-point, atoms that should be alike beside a deep defect in silicon can differ in their places and shifts, and the most shifted of them is the one given. ", "In our tests on a few gas molecules, the frozen core of this PAW file for Si made Si 2p shifts about 10% larger than all-electron ΔSCF's in PySCF with bonds to F or Cl, and about 20% with bonds to O."], "lines": [{"line": "Ga 2p", "atom": "Ga1", "which": "the defect's own Ga", "neighbours_in_r²SCAN": "3 Si at 2.38 Å and 1 Ge at 2.42 Å", "against": "the line of Ga_Si(-1) in the same crystal", "shift_eV": {"r²SCAN": 0.03, "HSE06": 0.03, "PBEsol": 0.03}, "agreement_between_methods": "The three methods agree that it's within 0.1 eV of zero. They span 0.00 eV.", "parts_in_r²SCAN_eV": {"initial_state": 0.02, "screening": 0.01}, "alignment_and_images_included_in_r²SCAN_eV": -0.01, "reference_sites_in_r²SCAN": [{"neighbours": "4 Si at 2.38 Å"}]}, {"line": "Ge 2p", "atom": "Ge2", "which": "the defect's own Ge", "neighbours_in_r²SCAN": "3 Si at 2.38 Å and 1 Ga at 2.42 Å", "against": "the line of Ge_Si(0) in the same crystal", "shift_eV": {"r²SCAN": -0.68, "HSE06": -0.69, "PBEsol": -0.62}, "agreement_between_methods": "The three methods agree on the sign. They span 0.07 eV, or 11% of their mean size.", "parts_in_r²SCAN_eV": {"initial_state": -0.65, "screening": -0.03}, "alignment_and_images_included_in_r²SCAN_eV": -0.22, "reference_sites_in_r²SCAN": [{"neighbours": "4 Si at 2.39 to 2.40 Å"}]}, {"line": "Si 2p", "atom": "Si4", "which": "the Si whose bonds the defect changes most, or one of several such, which is on or near a site of its own, 2.4 Å from the nearest part of the defect", "neighbours_in_r²SCAN": "3 Si at 2.34 to 2.35 Å and 1 Ga at 2.38 Å", "against": "the line of Si in the perfect crystal", "shift_eV": {"r²SCAN": -0.71, "HSE06": -0.74, "PBEsol": -0.65}, "agreement_between_methods": "The three methods agree on the sign. They span 0.09 eV, or 13% of their mean size.", "parts_in_r²SCAN_eV": {"initial_state": -0.69, "screening": -0.02}, "alignment_and_images_included_in_r²SCAN_eV": -0.22, "reference_sites_in_r²SCAN": [{"neighbours": "4 Si at 2.36 Å"}]}], "structure_in_r²SCAN": {"shape": "One Ga lies on a 4-fold site of Si, with 3 Si at 2.38 Å and 1 Ge at 2.42 Å. One Ge lies on a 4-fold site of Si, with 3 Si at 2.38 Å and 1 Ga at 2.42 Å. Those two atoms are 2.42 Å apart.", "largest_force_eV_per_Å": 0.02, "triplet_above_the_closed_shell_at_this_structure_and_k_point_eV": 1.03, "nearest_and_most_shifted_atoms": {"columns": "atom, x, y and z (Å from the defect's middle), and initial-state shift (eV; Ga 2p, Ge 2p and Si 2p) from its own site in the perfect crystal, or for one of the defect's own atoms from its reference", "rows": ["Ga1 -0.697 0.699 0.697 +0.02", "Ge2 0.698 -0.699 -0.697 -0.65", "Si3 -2.052 2.050 -0.712 -0.69", "Si4 0.712 2.050 2.052 -0.69", "Si5 -2.050 -0.712 2.050 -0.68", "Si6 -0.668 -2.078 -2.079 -0.30", "Si7 2.080 -2.079 0.668 -0.30", "Si8 2.079 0.668 -2.078 -0.30", "Si9 -3.398 0.650 3.398 -0.33", "Si10 -3.399 3.400 0.648 -0.33", "Si11 -0.648 3.400 3.399 -0.33", "Si12 0.694 -3.413 2.031 -0.26", "Si13 -2.031 -3.413 -0.694 -0.26", "Si14 0.693 2.031 -3.412 -0.26", "Si15 3.412 2.031 -0.693 -0.26", "Si16 3.413 -0.694 2.032 -0.26", "Si17 2.061 3.395 0.684 -0.32", "Si18 -0.683 3.395 -2.061 -0.32"]}, "references": {"Ga_Si(-1)": "One Ga lies on a 4-fold site of Si, with 4 Si at 2.38 Å.", "Ge_Si(0)": "One Ge lies on a 4-fold site of Si, with 4 Si at 2.39 to 2.40 Å."}, "primitive_cell_Å": ["0.0000 2.7221 -2.7221", "-2.7221 -2.7221 0.0000", "0.0000 2.7221 2.7221"], "supercell_matrix": [[-3, -6, -3], [-3, 0, 3], [-3, 0, -3]], "nearest_image_Å": 16.3}, "run_times": ["r²SCAN relaxation in VASP, with core levels and a triplet's single point, 3 runs (216 atoms): 1,006 to 1,546 s each on 16 vCPUs (AMD EPYC).", "r²SCAN relaxation of the perfect cell in VASP, with core levels (216 atoms): 643 s on 16 vCPUs (AMD EPYC).", "r²SCAN single point in VASP, and its Bader charges in critic2 (216 atoms): 1,472 s on 16 vCPUs (AMD EPYC).", "r²SCAN single points without a core hole and with each, in VASP, from a semilocal warm-up, 4 runs (216 atoms): 589 to 2,307 s each on 16 vCPUs (AMD EPYC, Intel Xeon).", "HSE06 single point without a core hole, in VASP, from a semilocal warm-up, 4 runs (216 atoms): 1,165 to 1,440 s each on 16 vCPUs (AMD EPYC, Intel Xeon).", "HSE06 single point with a core hole, in VASP, from a semilocal warm-up, 6 runs (216 atoms): 1,073 to 2,173 s each on 16 vCPUs (AMD EPYC, Intel Xeon).", "PBEsol single points without a core hole and with each, in VASP, from a semilocal warm-up, 4 runs (216 atoms): 281 to 1,493 s each on 16 vCPUs (AMD EPYC, Intel Xeon).", "PBEsol single point without a core hole, in VASP, from a semilocal warm-up (216 atoms): 143 s on 16 vCPUs (Intel Xeon)."]}